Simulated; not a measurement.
{"formula": "CaCr6S8", "space_group": "R-3", "property": "altermagnetism and spin splitting", "method": {"name": "r²SCAN", "program": "dft", "known_error": "Its classing of a given order agreed with a second analysis for all 137 antiferromagnets in our tests, so it is as sure as the calculated order and structure."}, "notes": ["These values belong to the calculated collinear order, which may well not be the real one, and another order would have others.", "The remaining notes are on the crystal's structure and ground state.", "r²SCAN can give a metal moments that are too large, or that the real one lacks, and can choose the wrong order.", "r²SCAN's large moments on Cr made several metals' volumes over 5% too large in our tests.", "r²SCAN puts the magnetic metals Cr, Fe and Co too low in energy beside many of their compounds, so this crystal's energy above the hull may be too high."], "caution": "The crystal's structure or ground state is in some doubt; see the notes after the results.", "structure": {"cell": {"a": 9.244, "c": 11.136}, "sites": [["Ca", "3a", 0, 0, 0], ["Cr", "18f", 0.0195, 0.1922, 0.3927], ["S", "6c", 0, 0, 0.2485], ["S", "18f", 0.0184, 0.3895, 0.2517]], "relaxed_in": "r²SCAN", "starting_structure": "a guess, made by putting other elements into another crystal's structure, and relaxing or resizing it with learned potentials"}, "values": {"is_altermagnet": false, "largest_spin_moment_within_a_sphere_μB": 2.85}, "ground_state": {"method": "r²SCAN", "program": "dft", "energy_above_hull_meV_per_atom": 58, "magnetic_order": "antiferromagnetic"}, "notes_on_the_results": {"notes": ["In the calculated order, spins are opposed in 2/3 of the Cr–Cr pairs at 2.93 Å and in all at 2.98 Å. The real crystal's pattern can be another.", "It isn't an altermagnet, since a translation takes one spin's atoms to the other's, which makes the two spins' bands the same at every k-point. None of the orders that were searched is one.", "The remaining notes are on the crystal's structure and ground state.", "In its magnetic order, a distortion strains the crystal by up to 1.1% and shifts atoms by up to 0.06 Å, which is averaged out in the structure that is given.", "The ground state's bands, in r²SCAN, touch or overlap only slightly, and that functional can close a real gap."]}}